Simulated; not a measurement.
{"formula": "K2PdSb2", "space_group": "Cmcm", "property": "orbital make-up of the electronic states", "method": {"name": "r²SCAN+rVV10, with Löwdin's projections of the states", "program": "our DFT code", "known_error": "In our tests on 61 crystals, our DFT code and VASP agreed within 0.05 eV on a centre and 1 point on a share nine times in ten, but another choice of orbitals often changes a share by 10 to 60% of itself, and typically moves a centre by 0.1 eV, or by 0.3 for an early metal's d and 0.7 for a metal's p."}, "notes": ["Our DFT code projects the states on free atoms' orbitals, made orthogonal by Löwdin's method, and our own script averages over energy, so counts and shares are approximate.", "A shell's centre is the mean energy of the middle 80% of its filled states, over all its element's atoms, and its marks are the means around their 10% and 90% points. Its count includes its share of the bonds, so a formally empty shell has one too.", "Energies are from the valence-band top, and states are counted down to −12 eV, or −17 for K 3p, Sb 5s and Sb 5p. A shell may have gaps between its marks, so its centre is a mean and needn't be a level. Weight in a distant band can pull a mark far out, and the centre too.", "The shares of the highest filled and the lowest empty state are means over any states that are degenerate with them. Those within 0.3 eV can differ, since a flatter band nearby can outweigh that state.", "The rest of the states lies in shells that aren't named, such as most elements' outer s, or in no orbital, as between the atoms. Most metals' empty p shells aren't projected on, so their neighbours' counts and shares take in part of that weight.", "These states are calculated without spin–orbit coupling, which would split Sb 5p.", "The remaining notes are on the crystal's structure and ground state.", "Without spin–orbit coupling, a narrow gap in r²SCAN+rVV10 of a compound of Sb, Te, Hg or Tl can be too wide as well as too narrow."], "structure": {"cell": {"a": 7.003, "b": 14.514, "c": 6.299}, "sites": [["K", "4c", 0, 0.1958, 0.25], ["K", "4c", 0, 0.5951, 0.25], ["Pd", "4a", 0, 0, 0], ["Sb", "8g", 0.2004, 0.8879, 0.25]], "relaxed_in": "r²SCAN+rVV10", "starting_structure": "a calculated one, made by putting other elements into a structure from the Materials Project or the Crystallography Open Database and relaxing it with the learned potential PET-OMat"}, "values": {"filled_shells": {"K 3p": {"electrons_per_atom": 6.0, "centre_eV": -14.61, "lower_mark_eV": -14.9, "upper_mark_eV": -14.4}, "Pd 4d": {"electrons_per_atom": 9.4, "centre_eV": -2.32, "lower_mark_eV": -3.7, "upper_mark_eV": -0.8}, "Sb 5s": {"electrons_per_atom": 1.7, "centre_eV": -8.74, "lower_mark_eV": -10.5, "upper_mark_eV": -5.2}, "Sb 5p": {"electrons_per_atom": 3.8, "centre_eV": -1.9, "lower_mark_eV": -4.3, "upper_mark_eV": -0.4}}, "shares_within_0.3_eV_of_the_valence_band_top_percent": {"Sb 5p": 53, "Pd 4d": 41, "the rest": 6}, "shares_within_0.3_eV_of_the_conduction_band_bottom_percent": {"Sb 5p": 78, "Pd 4d": 7, "Sb 5s": 3, "the rest": 12}, "shares_of_the_highest_filled_state_percent": {"Pd 4d": 66, "Sb 5p": 27, "the rest": 7}, "shares_of_the_lowest_empty_state_percent": {"Sb 5p": 83, "Pd 4d": 5, "Sb 5s": 1, "the rest": 11}}, "ground_state": {"method": "r²SCAN+rVV10", "program": "our DFT code", "energy_above_hull_meV_per_atom": 0, "magnetic_order": "none"}, "notes_on_the_results": {"notes": ["The highest energy at which K 3p holds most of the states is −14.35 eV, and the next band begins 3.65 eV above that."]}, "run_times": {"this_property": ["Our DFT code, r²SCAN+rVV10 single point with density of states (10 atoms, 5×5×5 k-mesh, 9×9×9 k-mesh for the density of states): 14 s on 16 vCPUs (AMD EPYC)."]}}